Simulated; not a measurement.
{"formula": "NbBO4", "space_group": "I-4", "property": "relaxed structure and formation energy", "method": {"name": "r²SCAN", "program": "dft", "known_error": "On oxides and halides in our tests, it missed measured formation enthalpies by 0.07 eV per atom and volumes by 1% on average. Its competing phases and elements may have used any of our builds. Put on one zero, their energies agreed within 0.13 meV per atom in nine of ten, but about one magnetic run in fifty ended in another state."}, "notes": ["A learned potential took the relaxation's first steps, and DFT finished it. No distortion of lower symmetry was looked for, except any that an order of spins or orbitals brings, so the crystal may be unstable against one.", "The hull is built from a list of measured and predicted phases of these elements, in the same method. Most of those were relaxed by a learned potential and then loosely by DFT, which in a few left the potential's cell as it was.", "In our tests the cohesive energies of 22 transition metals missed by 0.4 eV per atom on average, and a compound carries its elements' errors in proportion.", "The formation energy is relative to bcc Nb, α-rhombohedral B and O₂ molecules.", "In a wide-gap oxide of Ti, V, Nb, Ta, Mo or W, the gap in r²SCAN is typically 0 to 15% below the measured edge of absorption, by our tests."], "values": {"formation_energy_eV_per_atom": -2.637, "energy_above_hull_meV_per_atom": 161, "cohesive_energy_eV_per_atom": 6.63, "band_gap_eV": 4.96, "gap_is_direct": false, "least_direct_gap_eV": 5.08, "density_g_per_cm3": 2.62, "volume_Å3_per_atom": 17.69, "magnetic_order": "none", "dimensions_of_bonding": 3, "is_polar": false, "nearest_neighbours_Å": {"B–O": 1.46, "Nb–O": 1.83}, "neighbours": {"Nb": "4 O at 1.83 Å [NbO₄ tetrahedron]", "B": "4 O at 1.46 Å", "O": "1 B at 1.46 Å and 1 Nb at 1.83 Å (B–O–Nb 162°)"}, "lowest_mixture_of_other_formulas": [{"formula": "Nb2O5", "space_group": "C2/c", "share_of_atoms": 0.583, "formation_energy_eV_per_atom": -2.889, "structure_is_from": "the Materials Project"}, {"formula": "B2O3", "space_group": "P3_121", "share_of_atoms": 0.417, "formation_energy_eV_per_atom": -2.544, "structure_is_from": "the Materials Project"}], "energy_above_that_mixture_meV_per_atom": 108}, "measured": ["Measured on NbBO4 (zircon type, I41/amd): density 5.27 g/cm³ (X-ray density).", "Measured on NbBO4 (I41/amd): volume 8.81 Å³/atom (diffraction)."], "structure": {"cell": {"a": 5.292, "c": 7.581}, "sites": [["Nb", "2a", 0, 0, 0], ["B", "2c", 0, 0.5, 0.25], ["O", "8g", 0.0471, 0.2795, 0.139]], "relaxed_in": "r²SCAN", "before_relaxation": {"source": "a calculated one from the Alexandria database", "space_group": "I-4", "cell": {"a": 5.399, "c": 7.679}, "sites": [["Nb", "2a", 0, 0, 0], ["B", "2c", 0, 0.5, 0.25], ["O", "8g", 0.0283, 0.2796, 0.1396]]}}, "notes_on_the_results": {"notes": ["Through its 4 O, Nb shares corners with 4 B. Through its 4 O, B shares corners with 4 Nb.", "Without a learned potential's first steps, DFT ends in a similar structure, which isn't clearly lower.", "The crystal lies 161 meV per atom above another structure of this formula, a measured one (COD 9012847) in space group I4_1/amd. That structure has a formation energy of −2.798 eV per atom and 8.9 Å³ per atom, and is listed with 12 atoms in its primitive cell. On its own mesh of k-points, that structure's gap is 3.1 eV in r²SCAN.", "No moments survive from a start with parallel spins.", "The band gap is indirect, from Γ to a point near k = (0.23, 0.53, 0). The least direct gap lies at Γ. Here k is in the reciprocal axes of the conventional cell."]}, "run_times": {"relaxation_and_ground_state": ["The learned potential PET-MAD, first guess at the structure, which DFT may not use (6 atoms): 16 s on 4 vCPUs (AMD EPYC).", "r²SCAN single point, 4 runs (6 atoms): from 6 s (7×7×7 k-mesh) to 9 s (5×5×5 k-mesh, spin-polarised) on 4 vCPUs (AMD EPYC), summing to 30 s.", "r²SCAN relaxation, 3 runs (6 atoms): from 5 s (75 k-points, 3 steps) to 14 s (5×5×5 k-mesh, 8 steps) on 4 vCPUs (AMD EPYC), summing to 26 s.", "r²SCAN single point with band energies, 2 runs (6 atoms, 108 k-points): 5 s (bands at 23 k-points) and 8 s (bands at 79 k-points) on 4 vCPUs (AMD EPYC).", "Together these used 5.7 vCPU-minutes."]}}